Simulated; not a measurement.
{"formula": "BaSn3Te4", "space_group": "Cmmm", "property": "phonon spectrum", "method": {"name": "harmonic phonons by finite displacements in r²SCAN+rVV10", "program": "Our DFT code for the forces and phonopy 4.13 for the interpolation, with our own scripts for the force constants and sums", "known_error": "In our tests of r²SCAN, 11 of 136 crystals with a measured structure had an imaginary mode, and in 7 crystals whose lowest mode was at 20i to 73i cm⁻¹, VASP's lay within 9 cm⁻¹ of it."}, "notes": ["The force constants are from frozen waves at 6 distinct wavevectors, on a superlattice that is at least 9 Å across.", "The LO–TO splitting is from Born charges and ε∞ found by perturbation theory in our DFT code with r²SCAN.", "The optical frequencies at Γ are without the shift of the longitudinal modes.", "The zone's boundary is listed only where a wave doubles the cell.", "The dispersion's lines are in the reciprocal axes of the conventional cell, and run from Γ up to the wave that doubles the primitive cell. A point with * is interpolated, which is least sure for the lowest branches, and can make a real mode imaginary. At ζ = 0 the longitudinal modes have their shift for that direction. On a superlattice under 10 Å across, a low mode with * can be off by half or more, as one was in our test of HfVGe.", "A negative frequency is an imaginary one.", "Wavevectors q are in the reciprocal axes of the conventional cell. After ≡ comes the shortest equivalent one.", "The values leave out spin–orbit coupling.", "The remaining notes are on the crystal's structure and ground state.", "The ground state's two gaps alone don't show whether spin–orbit coupling has inverted the bands.", "With spin–orbit coupling a gap in r²SCAN+rVV10 is usually too narrow, unless the bands are inverted, so it needn't be nearer the real one than the gap without."], "caution": "Some of these results are doubtful; see the notes after them.", "values": {"has_imaginary_modes": true, "most_imaginary_frequency_cm-1": -63, "most_imaginary_at": "Γ", "highest_frequency_cm-1": 141, "optical_frequencies_at_gamma_cm-1": [-63, -63, -58, 35, 36, 51, 58, 59, 64, 64, 76, 81, 90, 106, 110, 113, 117, 118, 119, 120, 123], "highest_longitudinal_frequency_at_gamma_cm-1": 140, "frequencies_at_zone_boundary_cm-1": {"q = (1, 0, 0) ≡ (0, 1, 0)": [-63, -51, -49, 27, 27, 29, 34, 38, 45, 52, 64, 74, 79, 80, 86, 95, 105, 106, 112, 114, 117, 118, 118, 120], "q = (1, 0, 1/2)": [-61, -50, -47, 35, 36, 36, 44, 54, 57, 59, 59, 64, 65, 76, 81, 91, 105, 106, 115, 116, 117, 118, 120, 127], "q = (0, 0, 1/2)": [-54, -44, -43, 38, 42, 45, 51, 52, 53, 56, 63, 74, 78, 80, 87, 90, 93, 105, 110, 112, 113, 115, 118, 124], "q = (1/2, 1/2, 1/2)": [30, 37, 48, 51, 54, 54, 55, 60, 60, 61, 63, 64, 71, 75, 80, 81, 82, 87, 95, 116, 119, 124, 130, 131], "q = (1/2, 1/2, 0)": [36, 36, 36, 49, 50, 50, 56, 57, 57, 58, 64, 66, 67, 69, 78, 81, 92, 99, 99, 114, 119, 128, 140, 140]}, "dispersion_cm-1": {"(ζ, 0, 0)": {"ζ = 0": [-63, -58, 0, 0, 0, 35, 36, 51, 54, 58, 64, 65, 76, 78, 81, 90, 106, 110, 113, 117, 118, 120, 123, 138], "ζ = 1/4*": [-45, -37, -16, 26, 31, 44, 46, 48, 52, 60, 61, 63, 78, 80, 86, 89, 101, 102, 113, 117, 118, 121, 134, 139], "ζ = 1/2*": [-24, 27, 31, 42, 42, 49, 52, 53, 58, 59, 65, 66, 68, 72, 85, 87, 99, 103, 112, 113, 119, 122, 137, 139], "ζ = 3/4*": [-38, -22, -18, 27, 37, 38, 41, 44, 45, 46, 63, 72, 78, 79, 80, 96, 102, 105, 107, 112, 116, 120, 130, 132], "ζ = 1": [-63, -51, -49, 27, 27, 29, 34, 38, 45, 52, 64, 74, 79, 80, 86, 95, 105, 106, 112, 114, 117, 118, 118, 120]}, "(0, ζ, 0)": {"ζ = 0": [-63, -58, 0, 0, 0, 35, 36, 46, 51, 58, 59, 65, 76, 81, 82, 90, 106, 110, 113, 117, 118, 119, 123, 140], "ζ = 1/4*": [-63, -57, 9, 10, 28, 33, 35, 50, 53, 57, 57, 65, 73, 81, 81, 89, 104, 106, 113, 113, 119, 121, 124, 139], "ζ = 1/2*": [-61, -55, -11, 18, 24, 33, 40, 51, 54, 55, 63, 64, 71, 79, 80, 88, 97, 106, 113, 113, 118, 119, 125, 136], "ζ = 3/4*": [-61, -52, -42, 24, 25, 31, 35, 45, 52, 53, 64, 67, 77, 80, 86, 92, 96, 106, 113, 114, 115, 118, 121, 129], "ζ = 1": [-63, -51, -49, 27, 27, 29, 34, 38, 45, 52, 64, 74, 79, 80, 86, 95, 105, 106, 112, 114, 117, 118, 118, 120]}, "(0, 0, ζ)": {"ζ = 0": [-63, -63, 0, 0, 0, 35, 35, 47, 51, 58, 59, 64, 76, 81, 86, 90, 106, 110, 117, 118, 119, 120, 123, 135], "ζ = 1/8*": [-61, -54, 13, 26, 33, 44, 48, 48, 50, 54, 58, 61, 75, 77, 85, 87, 101, 111, 113, 117, 118, 120, 121, 135], "ζ = 1/4*": [-58, -23, 23, 24, 36, 47, 52, 54, 60, 61, 61, 69, 70, 73, 82, 85, 91, 102, 108, 113, 116, 119, 121, 133], "ζ = 3/8*": [-54, -35, -30, 34, 42, 47, 48, 55, 58, 59, 61, 74, 78, 79, 82, 90, 93, 96, 103, 113, 116, 118, 118, 128], "ζ = 1/2": [-54, -44, -43, 38, 42, 45, 51, 52, 53, 56, 63, 74, 78, 80, 87, 90, 93, 105, 110, 112, 113, 115, 118, 124]}}, "density_of_states": {"bin_width_cm-1": 10, "percent_of_modes": [0, 1, 3, 6, 11, 14, 9, 8, 8, 6, 7, 7, 10, 3, 0], "percent_imaginary": 6.1}, "mean_frequency_cm-1": null, "zero_point_energy_meV_per_atom": null, "vibrational_entropy_J_per_K_mol_atoms": null, "isochoric_heat_capacity_J_per_K_mol_atoms": null}, "structure": {"cell": {"a": 9.276, "b": 13.056, "c": 4.595}, "sites": [["Ba", "2a", 0, 0, 0], ["Sn", "2b", 0.5, 0, 0], ["Sn", "4f", 0.25, 0.25, 0.5], ["Te", "4h", 0.2671, 0, 0.5], ["Te", "4i", 0, 0.2589, 0]], "relaxed_in": "r²SCAN+rVV10", "starting_structure": "a calculated one from the Alexandria database"}, "ground_state": {"method": "r²SCAN+rVV10", "program": "our DFT code", "energy_above_hull_meV_per_atom": 63, "magnetic_order": "none"}, "notes_on_the_results": {"notes": ["There are imaginary modes at 4 of the 6 wavevectors that were calculated. The lowest calculated mode is 63i cm⁻¹ at Γ. It has 57% of its kinetic energy on Sn and 43% on Te, and moves the atoms mostly along a. Sn moves furthest. So the crystal would distort at 0 K, unless zero-point motion prevents it. Heat can make such a structure stable, which harmonic phonons can't show.", "The sums over the modes don't count as values, since they need every mode to be real. With every imaginary mode, which is 6.1% of all, taken as a real one of the same size, the sums over the zone give a mean frequency of 74 cm⁻¹, a zero-point energy of 13.8 meV per atom, and at 298 K an entropy of 53.8 and a heat capacity of 24.6 J/(K·mol of atoms).", "The remaining notes are on the crystal's structure and ground state.", "In r²SCAN+rVV10, a gap as narrow as this crystal's is often half the real one, or less."]}, "run_times": {"this_property": ["Our DFT code, r²SCAN+rVV10 single point (8 atoms, 256 k-points): 18 s on 4 vCPUs (AMD EPYC).", "Our DFT code, r²SCAN+rVV10 single point, 40 runs: from 14 s (8 atoms, 256 k-points) to 75 s (16 atoms, 128 k-points) on 16 vCPUs (AMD EPYC), summing to 23 min.", "Our DFT code, r²SCAN DFPT permittivity and Born charges with their ground state (8 atoms, 128 k-points, 686-point k-mesh for the density and further k-points of its own for the field's response): 5.6 min on 16 vCPUs (AMD EPYC).", "phonopy, phonon spectrum and thermal properties from given force constants (8 atoms): 2 s on 4 vCPUs (Intel Xeon).", "phonopy, phonon density of states from given force constants (8 atoms): 1 s on 4 vCPUs (Intel Xeon).", "phonopy, phonon dispersion from given force constants (8 atoms): 1 s on 4 vCPUs (Intel Xeon).", "Together these used 7.7 vCPU-hours."]}}